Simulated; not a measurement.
{"formula": "Sc2S3", "space_group": "P-1", "property": "point defect", "of": {"defect": "S vacancy", "site": ["S", "2i", 0.3467, 0.218, 0.3815]}, "method": {"name": "r²SCAN supercell at one k-point, searched from several starting structures in PBEsol, corrected for its size, and set against HSE06's band edges", "program": "VASP 6.6.1, with our DFT code for the band edges and the permittivity, and pydefect 0.10.1 for the correction", "known_error": "Seven anion vacancies' levels were 0.6 eV from measured ones on average; formation energies were 0.5 eV off for Schottky and Frenkel pairs, nearly all in halides, and a like calculation of neutral oxygen vacancies was 0.8 eV off."}, "notes": ["The remaining notes are on the crystal's structure and ground state.", "The gap in r²SCAN is typically 20 to 30% too narrow, by our tests."], "caution": "Some of these results are doubtful; see the notes after them.", "values": {"host_band_gap_eV": 2.23, "stable_charges": [2, 1, 0], "further_charges_may_be_stable": true, "transition_levels": [{"charges": "+2/+1", "above_valence_band_eV": 2.07, "below_conduction_band_eV": 0.16, "kind": "shallow donor"}, {"charges": "+1/0", "above_valence_band_eV": 2.19, "below_conduction_band_eV": 0.04, "kind": "shallow donor"}], "formation_energy_with_fermi_level_at_valence_band_top_eV": {"+2": -1.12, "+1": 0.95, "0": 3.15}, "formation_energy_with_fermi_level_in_mid_gap_eV": 1.11, "growth_for_these_energies": {"favours_the_defect": "most", "chemical_potentials_from_elements_at_0_K_eV": {"S": -1.73}, "in_equilibrium_with": ["solid Sc₃S₄ (structure by analogy)"]}, "opposite_growth": {"chemical_potentials_from_elements_at_0_K_eV": {"S": 0.0}, "in_equilibrium_with": ["elemental S"], "adds_to_formation_energy_eV": 1.73}}, "structure": {"cell": {"a": 6.41, "b": 6.409, "c": 12.266, "alpha": 79.98, "beta": 85.02, "gamma": 60.04}, "sites": [["Sc", "1a", 0, 0, 0], ["Sc", "1g", 0, 0.5, 0.5], ["Sc", "2i", 0.3324, 0.3327, 0], ["Sc", "2i", 0.3329, 0.8409, 0.4778], ["Sc", "2i", 0.3349, 0.7474, 0.7531], ["S", "2i", 0.0086, 0.7069, 0.8806], ["S", "2i", 0.0258, 0.1134, 0.6186], ["S", "2i", 0.3214, 0.4858, 0.6185], ["S", "2i", 0.3335, 0.0309, 0.8806], ["S", "2i", 0.343, 0.6171, 0.1213], ["S", "2i", 0.3467, 0.218, 0.3815]], "relaxed_in": "r²SCAN", "starting_structure": "a guess, made by putting other elements into another crystal's structure, and relaxing or resizing it with learned potentials"}, "ground_state": {"method": "r²SCAN", "program": "our DFT code", "energy_above_hull_meV_per_atom": 12, "magnetic_order": "none"}, "notes_on_the_results": {"notes": ["Charges from +2 to 0 were calculated, in a supercell of 60 atoms whose images lie 11.1 Å apart. There, at one mean-value k-point, away from Γ, VASP relaxed seven defect structures with PBEsol, and then, with r²SCAN, the best at each charge that the defect held. A relaxation stops, often at its first step in the second functional, once it is predicted to gain under 4 meV more in the first or 8 meV in the second, and that gain is counted. One that runs out of steps may have up to 50 meV left. The size correction (after Kumagai and Oba) uses a static permittivity of 19 to 20 by axis. Of three sites it is on the one that is lowest at a charge of +2, by 0.17 and 0.53 eV in PBEsol. Its other charges were started only there, and on another site its levels may differ. Of the six sites that S has, only three were calculated.", "Aligned by the mean electrostatic potential, HSE06's valence-band top lies 0.30 eV below r²SCAN's, and its conduction-band bottom 0.32 eV above r²SCAN's, whose gap is 1.61 eV with the supercell's settings. Unless it is said below, a deep level stays put while those edges move, so its depth changes by that edge's shift.", "The level (+2/+1) is shallow: no deeper state of its electron was found by a search that began in PBEsol, and a hydrogen-like model with a calculated band mass of 1.1 free-electron masses binds it by roughly 0.16 eV. The level (+1/0) is shallow: no deeper state of its electron was found by a search that began in PBEsol, and a hydrogen-like model with a calculated band mass of 1.1 free-electron masses binds it by roughly 0.039 eV.", "At a charge of +2, its 4 nearest Sc (at first 2.54 to 2.64 Å away) move about 0.3 Å outwards.", "No run was made at a negative charge, since the search stops where PBEsol shows no level of the defect's own for more electrons, so such a state isn't ruled out.", "With the Fermi level less than 0.56 eV above the valence-band top its energy is below zero, so it would form until it had pushed the Fermi level back.", "The remaining notes are on the crystal's structure and ground state.", "The crystal lies 12 meV per atom above another structure of this formula, one from the Materials Project in space group Fddd."]}, "run_times": {"this_property": ["Our DFT code, r²SCAN single point (20 atoms, 24 k-points): 12 s on 4 vCPUs (AMD EPYC).", "Our DFT code, HSE06 single point with band energies (20 atoms, 30 k-points, bands at 5 k-points): 3.9 min on 32 vCPUs (AMD EPYC).", "Our DFT code, r²SCAN single point with band energies (20 atoms, 60 k-points, bands at 4 k-points): 14 s on 16 vCPUs (AMD EPYC).", "Our DFT code, r²SCAN DFPT Γ-point phonons, permittivity and Born charges with their ground state (20 atoms, 40 k-points, further k-points of its own for the field's response): 1.8 min on 16 vCPUs (AMD EPYC).", "pydefect, finite-size charge corrections, 6 runs: 2 s each on 4 vCPUs, summing to 12 s.", "Its runs, timed or not, include those on the perfect crystal, and any on an element, but not those behind its hull of competing phases."]}}